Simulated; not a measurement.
{"formula": "BaY2O2", "space_group": "I4/mmm", "property": "plasma frequency and Fermi velocity", "method": {"name": "r²SCAN+rVV10", "program": "The DFT code and BoltzTraP2 26.3.1", "known_error": "In our tests on 28 metals, its plasma frequencies missed the measured ones by 13% in the median and were mostly too high, most of all in the magnets Fe and FeSn, at 1.7 and 2.6 times the measured."}, "notes": ["BoltzTraP2 interpolated the bands from 210 irreducible k-points. The sums over the Fermi surface are at 300 K, without spin–orbit coupling. The plasma frequency is Drude's, unscreened. All electrons are taken to have one mean free path λ, which isn't calculated. Correlations that make electrons heavier are left out.", "These are the figures of the magnetic order that is given, and can change much with that order.", "The remaining notes are on the crystal's structure and ground state.", "Without a U, r²SCAN+rVV10 can turn an insulating oxide or halide with moments into a metal."], "caution": "Some of these results are doubtful; see the notes after them.", "structure": {"cell": {"a": 3.946, "c": 18.364}, "sites": [["Ba", "2a", 0, 0, 0], ["Y", "4e", 0, 0, 0.3068], ["O", "4d", 0, 0.5, 0.25]], "relaxed_in": "r²SCAN+rVV10", "starting_structure": "a calculated one from the Alexandria database"}, "values": {"plasma_frequency_eV": 0.93, "rms_fermi_velocity_1e5_m_per_s": 1.73, "resistivity_times_mean_free_path_1e-16_ohm_m2": 108, "lowest_plasma_frequency_eV": 0.32, "highest_plasma_frequency_eV": 1.12, "resistivity_times_mean_free_path_along_best_axis_1e-16_ohm_m2": 76.2, "resistivity_times_mean_free_path_along_worst_axis_1e-16_ohm_m2": 681}, "ground_state": {"method": "r²SCAN+rVV10", "program": "dft", "energy_above_hull_meV_per_atom": null, "magnetic_order": "antiferromagnetic"}, "notes_on_the_results": {"notes": ["The plasma frequency is 1.12 eV in the ab plane and 0.32 along c, with a root mean square of 0.93. On their own k-mesh, these sums have 0.32 states per eV and atom at the Fermi level.", "The resistivity times λ is 76.2 × 10⁻¹⁶ Ω m² in the ab plane and 681 along c, with a harmonic mean of 108.", "In this method it has few carriers, whose number rests on a slight overlap of the bands, so these figures are only rough.", "The remaining notes are on the crystal's structure and ground state.", "The spin density's absolute value adds up to 1.28 μB per formula unit, and the moments within atomic spheres, without their signs, to 0.09. Before it's relaxed, this state lies 13.0 meV per atom below the one without spin. Another pattern of the spins is too close in energy to rank, so the pattern is in doubt, and with it the bands near the Fermi level. DFT often gives a metal weak moments that the real one lacks, so this one's may not be real.", "The energy above the hull has no value, since the competing phases weren't searched for spins that no one atom holds, which could lower them too. The crystal's state without spin lies at least 85 meV per atom above the hull, by our list of measured and predicted phases in the same method, and perhaps much more."]}, "run_times": {"this_property": ["r²SCAN+rVV10 single point with band energies, 3 runs (10 atoms, 392 k-points, spin-polarised): from 65 s (bands at 44 k-points) to 2.2 min (bands at 210 k-points) on 4 vCPUs (Intel Xeon), summing to 4.7 min.", "r²SCAN+rVV10 single point with band energies, 2 runs (10 atoms, 392 k-points, bands at 320 k-points, spin-polarised): 90 s to 6.8 min each on 16 vCPUs (Intel Xeon).", "BoltzTraP2, band interpolation and Boltzmann transport, 3 runs (10 atoms, 12 bands): from 4 s (210 irreducible k-points) to 5 s (98 irreducible k-points) on 4 vCPUs (Intel Xeon), summing to 14 s.", "Together these used 2.5 vCPU-hours."]}}